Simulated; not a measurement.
{"material": "amorphous SiO₂/largely crystalline HfO₂ with an oxide layer of 50% W and 50% Yb, at 10.9×10¹⁴ cations/cm²", "family": "thinner and thicker dipole layers between amorphous silica and largely crystalline hafnia", "design": {"dopant": "Yb", "codopant": "W", "share": 50, "cations": 12}, "added_cations_1e14_per_cm2": {"W": 5.44, "Yb": 5.44}, "method": "Learned potentials made this structure. NEP89 quenched the two films, and PET-MAD relaxed them, and then, with every mass set to 25 u, melted the middle of the stack at 5000 K, held it at 3200 K for 4.5 ps, cooled it to 1400 K in 9 ps and then to 100 K, and relaxed it. r²SCAN in VASP at 420 eV (PAW, Γ point, dipole correction) then relaxed it for up to 12 steps, towards 0.12 eV/Å. Atoms tagged 0 stayed where the potentials put them, and those tagged 2 moved as one body. A threshold shift is the vacuum step of a blank, which is the same stack with a layer of HfO₂, less this stack's. The learned potential is poor for open 4f shells, so it melted Lu in place of Yb, and only the DFT relaxation tells the two apart. There Yb is trivalent, with its 4f electrons held in the core, so their levels are left out of the gap. Our DFT code has no PAW file of Eu, Gd or Yb with 4f in the core, so VASP calculated these cells. The undoped ones are our DFT code's. The blank's layer has as many cations as this one. What HSE06 adds to the blank is taken from a blank with eight. No cell was tested for whether bonds still join the silica to the hafnia.", "check_against_measurements": "At this dose the method failed its check. With La, Al and Y, mean shifts from the blank were 0.37 V off, where predicting no shift gives 0.29, though the three came out in the measured order. From the stack with no layer, which wasn't the check's zero, they were 0.20 V off. The measured values were interpolated or scaled from other doses, and the other elements and quantities are unchecked at this one. No measured shift was compared for W. No measured shift was compared for Yb.", "limits": "There is no silicon channel, gate metal or fixed charge, and the layer was put at the interface by hand. The potentials have no explicit long-range electrostatics. PET-MAD's energies favour large dipoles more than r²SCAN's do, so it probably exaggerates differences between layers. The slab's free faces can set its gap. The melt's height is fixed by an assumed volume for each oxide, which the added thickness mostly repeats.", "note": "This is one small glass. Its step scatters from glass to glass by 0.6 to 1.2 V, depending on the layer, so only the mean of many is a prediction. A state's shares are of its weight inside VASP's PAW spheres, and another division would give other shares.", "zero_of_the_shifts": "The blank only adds HfO₂ to HfO₂, which should shift nothing, yet its vacuum step lies 0.41 ± 0.05 V from that of the stack with no layer, for an unknown cause. So the zero of these shifts is unsure by about that much, and those from the blank were mostly more negative than the measured ones. This layer's mean shift is negative from the blank and positive from the stack with no layer, so the calculation doesn't show which way it moves a threshold.", "threshold_shift_of_all_cells_V": {"mean": -0.281, "standard_error": 0.092, "cells": 128, "mean_from_the_stack_with_no_layer": 0.129}, "r2SCAN": {"vacuum_step_hafnia_less_silica_eV": -1.67, "slab_gap_eV": 2.722, "highest_filled_state_shares": {"O": 0.9, "Si": 0.0, "Hf": 0.08, "Yb": 0.02, "W": 0.0}, "lowest_empty_state_shares": {"O": 0.24, "Si": 0.0, "Hf": 0.03, "Yb": 0.03, "W": 0.7}, "threshold_shift_V": -0.135, "largest_force_left_eV_per_angstrom": 1.267, "dopants": {"W": {"effective_coordination_number": 4.23, "oxygen_bond_angstrom": 1.84, "share_of_its_oxygens_on_Si": 0.12, "share_of_its_oxygens_on_Hf": 0.28}, "Yb": {"effective_coordination_number": 4.78, "oxygen_bond_angstrom": 2.183, "share_of_its_oxygens_on_Si": 0.32, "share_of_its_oxygens_on_Hf": 0.36}}, "Si_O_Si_bridges": 43, "oxygens_on_one_Si": 10, "O_O_bonds": 0}, "structure_from_the_learned_potentials": {"cell_angstrom": [10.5, 10.5, 32.0], "elements": "O O Si O O O O Si O O O Si O O O Si O Si Si O O O O O O O Si O Si Si O O O Si O O Si O Si O Si O O O O Si O O Si O Si O O O O Si O O Si O O Si Si O O Si Si O Si Si O O O O Hf O O O O O O O O O Hf Hf O Hf Hf O O Hf O Hf O O O Hf O Hf Hf O O O O O O Hf Hf O O O Hf Hf O O Hf O Hf O O Hf O O O Hf O O O O Hf Hf O Hf O O O Hf O O O O Hf Hf O Yb O O Yb O O O O O O O O O O O O O O W W W O Yb Yb O W O W O Yb O O O O O O W Yb", "tags": "100010011000011001001011001001101010111110011001111100111000010011110011221211122212221211122112112121212221221112121211222212211112221121112121111111111111111111111111111111111111111", "positions_angstrom": [[6.343, 9.219, 10.044], [10.329, 9.98, 5.662], [3.38, 1.358, 6.366], [6.757, 5.049, 8.56], [0.872, 9.338, 10.063], [6.169, 8.656, 5.862], [4.841, 9.188, 8.045], [2.224, 9.0, 10.841], [0.849, 1.811, 20.679], [3.032, 5.545, 5.437], [8.821, 7.913, 5.738], [7.364, 7.682, 6.406], [7.902, 3.769, 6.59], [8.072, 7.318, 10.56], [3.078, 2.403, 10.64], [0.332, 0.782, 6.481], [10.494, 8.426, 7.771], [4.1, 2.145, 9.387], [10.331, 9.633, 8.86], [9.469, 2.91, 8.587], [9.479, 4.118, 11.016], [4.723, 3.605, 9.187], [4.654, 6.177, 9.85], [5.205, 1.001, 9.723], [10.488, 4.592, 6.882], [1.016, 7.548, 5.472], [10.318, 3.388, 9.87], [3.54, 8.05, 6.1], [9.413, 3.357, 7.026], [3.944, 6.766, 11.202], [1.21, 3.743, 12.587], [0.295, 0.471, 8.084], [0.585, 2.148, 10.655], [10.304, 8.426, 6.14], [6.931, 1.963, 16.808], [1.853, 0.997, 6.045], [1.824, 2.468, 11.666], [4.888, 7.87, 11.888], [2.981, 0.063, 13.289], [10.314, 3.482, 18.664], [9.954, 4.179, 12.59], [9.912, 2.078, 6.158], [6.963, 6.157, 6.102], [6.118, 4.538, 11.234], [0.913, 4.496, 9.348], [3.625, 4.202, 6.204], [1.872, 6.428, 7.603], [2.06, 9.686, 12.311], [7.676, 8.447, 9.504], [3.548, 9.644, 10.184], [5.606, 4.85, 9.694], [4.796, 7.952, 14.505], [3.558, 1.579, 7.972], [3.666, 2.724, 5.514], [3.905, 5.538, 12.279], [4.996, 9.894, 9.492], [6.495, 0.088, 18.957], [4.324, 0.111, 5.898], [2.386, 6.914, 6.119], [5.187, 4.408, 6.571], [7.48, 7.823, 8.005], [5.395, 8.734, 13.183], [4.714, 9.126, 6.443], [2.556, 3.998, 7.427], [2.722, 0.026, 14.918], [6.187, 5.757, 15.212], [5.268, 4.68, 12.639], [2.436, 1.621, 12.98], [6.7, 4.818, 6.948], [1.29, 4.928, 7.839], [4.554, 10.175, 13.1], [8.822, 9.629, 9.406], [6.393, 5.729, 26.498], [1.143, 8.483, 24.738], [10.208, 5.923, 19.494], [1.134, 5.756, 24.546], [4.456, 9.986, 20.776], [1.05, 4.713, 20.668], [9.901, 9.826, 22.926], [4.646, 8.485, 24.726], [4.645, 0.51, 24.541], [6.393, 0.479, 26.494], [7.761, 7.667, 21.683], [2.89, 5.731, 26.492], [9.895, 9.603, 25.035], [8.141, 1.766, 26.131], [2.942, 9.753, 22.959], [8.142, 7.015, 26.128], [1.253, 5.653, 22.462], [2.94, 3.52, 18.822], [9.176, 3.01, 13.364], [4.643, 1.768, 26.125], [4.641, 3.234, 24.736], [4.461, 5.922, 22.443], [4.302, 5.654, 17.986], [9.892, 8.168, 26.563], [2.843, 1.629, 22.169], [8.037, 0.899, 22.477], [6.39, 8.171, 26.55], [6.271, 3.366, 20.922], [4.642, 7.02, 26.12], [9.895, 1.877, 22.686], [6.39, 2.92, 26.559], [6.312, 2.029, 22.721], [1.138, 3.231, 24.735], [9.89, 5.726, 26.498], [8.148, 8.48, 24.738], [8.034, 7.606, 17.636], [9.888, 4.35, 25.028], [9.889, 2.918, 26.556], [8.073, 10.16, 20.908], [6.763, 7.871, 19.045], [8.327, 5.938, 22.295], [2.889, 4.351, 25.028], [4.976, 7.598, 21.507], [2.896, 8.17, 26.549], [6.393, 8.959, 20.721], [9.896, 0.478, 26.507], [9.974, 3.159, 21.078], [6.416, 4.962, 22.476], [2.89, 2.92, 26.555], [2.896, 9.603, 25.024], [8.148, 0.504, 24.55], [4.644, 5.755, 24.542], [9.936, 4.562, 22.865], [1.141, 1.767, 26.127], [2.897, 0.479, 26.492], [2.694, 7.071, 22.584], [2.932, 4.569, 22.941], [6.332, 9.926, 22.807], [3.041, 8.593, 21.278], [6.392, 4.352, 25.03], [8.139, 3.227, 24.735], [1.139, 7.017, 26.127], [9.584, 7.795, 19.12], [1.317, 9.644, 20.918], [8.14, 5.754, 24.546], [4.676, 0.818, 22.405], [1.474, 2.842, 16.269], [8.082, 2.458, 21.004], [1.138, 0.508, 24.546], [2.214, 7.578, 13.922], [6.399, 9.603, 25.024], [1.093, 0.632, 22.406], [6.976, 8.653, 13.22], [2.838, 1.616, 19.854], [4.126, 2.292, 16.011], [9.898, 4.375, 15.639], [8.025, 6.937, 12.541], [6.977, 6.903, 15.994], [9.039, 1.186, 18.75], [6.401, 3.824, 19.057], [1.296, 5.717, 18.062], [9.24, 5.828, 17.665], [2.018, 5.471, 15.508], [9.625, 5.667, 13.075], [6.38, 5.65, 13.521], [4.82, 2.084, 20.652], [10.29, 6.853, 21.614], [4.255, 4.98, 20.63], [8.218, 9.529, 17.039], [2.931, 8.157, 16.544], [10.329, 7.226, 15.734], [3.107, 5.323, 19.198], [3.9, 0.503, 16.328], [3.252, 7.123, 15.2], [8.722, 4.991, 20.547], [2.838, 3.564, 14.6], [5.437, 3.658, 17.326], [6.764, 4.349, 15.785], [0.28, 5.716, 16.4], [5.418, 10.271, 16.075], [7.692, 0.604, 17.797], [4.547, 5.532, 15.384], [9.735, 8.847, 21.007], [1.202, 0.951, 18.235], [2.488, 7.392, 10.901], [2.56, 6.962, 19.922], [3.66, 0.451, 18.065], [4.708, 3.465, 13.481], [9.508, 1.571, 16.287], [0.277, 2.199, 17.461], [8.33, 2.987, 15.227]]}, "structure_after_r2SCAN": {"cell_angstrom": [10.5, 10.5, 32.0], "elements": "O O Si O O O O Si O O O Si O O O Si O Si Si O O O O O O O Si O Si Si O O O Si O O Si O Si O Si O O O O Si O O Si O Si O O O O Si O O Si O O Si Si O O Si Si O Si Si O O O O Hf O O O O O O O O O Hf Hf O Hf Hf O O Hf O Hf O O O Hf O Hf Hf O O O O O O Hf Hf O O O Hf Hf O O Hf O Hf O O Hf O O O Hf O O O O Hf Hf O Hf O O O Hf O O O O Hf Hf O Yb O O Yb O O O O O O O O O O O O O O W W W O Yb Yb O W O W O Yb O O O O O O W Yb", "tags": "100010011000011001001011001001101010111110011001111100111000010011110011221211122212221211122112112121212221221112121211222212211112221121112121111111111111111111111111111111111111111", "positions_angstrom": [[6.356, 9.224, 10.042], [10.329, 9.98, 5.662], [3.38, 1.358, 6.366], [6.757, 5.049, 8.56], [0.907, 9.286, 10.016], [6.169, 8.656, 5.862], [4.841, 9.188, 8.045], [2.231, 8.937, 10.829], [1.468, 0.922, 20.534], [3.032, 5.545, 5.437], [8.821, 7.913, 5.738], [7.364, 7.682, 6.406], [7.902, 3.769, 6.59], [8.049, 7.282, 10.557], [3.085, 2.4, 10.642], [0.332, 0.782, 6.481], [10.494, 8.426, 7.771], [4.097, 2.143, 9.389], [10.331, 9.633, 8.86], [9.469, 2.91, 8.587], [9.447, 4.015, 10.996], [4.723, 3.605, 9.187], [4.633, 6.131, 9.815], [5.191, 0.988, 9.731], [10.488, 4.592, 6.882], [1.016, 7.548, 5.472], [10.348, 3.34, 9.86], [3.54, 8.05, 6.1], [9.413, 3.357, 7.026], [3.976, 6.685, 11.198], [1.155, 3.658, 12.542], [0.295, 0.471, 8.084], [0.611, 2.078, 10.614], [10.304, 8.426, 6.14], [7.315, 1.199, 16.67], [1.853, 0.997, 6.045], [1.826, 2.407, 11.669], [4.99, 7.768, 11.815], [2.967, -0.04, 13.27], [10.762, 2.703, 18.793], [9.964, 4.095, 12.552], [9.912, 2.078, 6.158], [6.963, 6.157, 6.102], [6.187, 4.539, 11.196], [0.915, 4.479, 9.347], [3.625, 4.202, 6.204], [1.872, 6.428, 7.603], [2.022, 9.594, 12.3], [7.679, 8.43, 9.51], [3.564, 9.595, 10.2], [5.617, 4.837, 9.676], [4.899, 7.71, 14.352], [3.558, 1.579, 7.972], [3.666, 2.724, 5.514], [4.007, 5.466, 12.297], [4.999, 9.878, 9.496], [7.127, -0.513, 18.936], [4.324, 0.111, 5.898], [2.386, 6.914, 6.119], [5.187, 4.408, 6.571], [7.48, 7.823, 8.005], [5.465, 8.664, 13.093], [4.714, 9.126, 6.443], [2.556, 3.998, 7.427], [2.676, -0.197, 14.851], [6.298, 5.208, 15.271], [5.353, 4.563, 12.61], [2.486, 1.541, 12.956], [6.7, 4.818, 6.948], [1.29, 4.928, 7.839], [4.542, 10.035, 13.02], [8.834, 9.603, 9.429], [7.041, 4.831, 26.379], [1.791, 7.585, 24.618], [10.632, 5.006, 19.419], [1.783, 4.857, 24.427], [5.125, 9.173, 20.708], [1.708, 3.927, 20.523], [10.541, 8.931, 22.816], [5.295, 7.587, 24.606], [5.293, -0.388, 24.421], [7.041, -0.419, 26.374], [8.352, 6.764, 21.587], [3.538, 4.832, 26.372], [10.544, 8.705, 24.916], [8.789, 0.868, 26.011], [3.572, 8.855, 22.856], [8.79, 6.117, 26.008], [1.888, 4.79, 22.357], [3.562, 2.717, 18.74], [9.131, 2.943, 13.311], [5.291, 0.87, 26.005], [5.29, 2.336, 24.616], [5.08, 5.059, 22.327], [4.736, 4.784, 17.826], [10.541, 7.27, 26.443], [3.462, 0.746, 22.148], [8.723, -0.039, 22.368], [7.039, 7.272, 26.43], [7.06, 2.494, 20.864], [5.291, 6.122, 26.0], [10.557, 0.976, 22.597], [7.039, 2.022, 26.44], [7.05, 1.134, 22.626], [1.787, 2.333, 24.615], [10.538, 4.828, 26.379], [8.797, 7.582, 24.618], [8.583, 6.82, 17.506], [10.536, 3.452, 24.908], [10.537, 2.02, 26.436], [8.729, 9.244, 20.792], [7.356, 7.185, 18.951], [8.957, 5.084, 22.252], [3.537, 3.453, 24.908], [5.593, 6.746, 21.414], [3.544, 7.271, 26.429], [7.026, 8.09, 20.659], [10.544, -0.421, 26.387], [10.602, 2.264, 21.02], [7.026, 4.076, 22.381], [3.538, 2.021, 26.435], [3.544, 8.704, 24.904], [8.796, -0.394, 24.43], [5.292, 4.857, 24.423], [10.604, 3.662, 22.771], [1.789, 0.868, 26.007], [3.545, -0.42, 26.372], [3.308, 6.193, 22.395], [3.555, 3.703, 22.835], [6.987, 9.052, 22.72], [3.701, 7.762, 21.151], [7.041, 3.453, 24.91], [8.787, 2.328, 24.616], [1.788, 6.119, 26.007], [10.126, 6.902, 19.026], [1.955, 8.792, 20.814], [8.788, 4.856, 24.426], [5.349, -0.011, 22.322], [1.567, 2.921, 16.348], [8.797, 1.452, 20.833], [1.786, -0.39, 24.426], [2.281, 7.495, 14.033], [7.047, 8.705, 24.905], [1.747, -0.251, 22.297], [7.043, 8.573, 13.181], [3.514, 0.91, 19.831], [4.106, 1.725, 16.012], [9.957, 4.121, 15.312], [8.018, 6.795, 12.508], [7.265, 6.212, 16.048], [9.775, 0.337, 18.399], [6.933, 2.964, 19.014], [1.669, 4.948, 17.999], [9.558, 4.887, 17.705], [2.216, 5.3, 15.402], [9.671, 5.605, 13.01], [6.508, 5.346, 13.58], [5.445, 1.369, 20.704], [10.855, 5.945, 21.538], [4.704, 4.278, 20.502], [8.518, 8.781, 16.844], [3.372, 8.288, 16.463], [10.47, 6.737, 16.224], [3.543, 4.573, 19.107], [3.927, -0.155, 16.369], [3.429, 7.004, 15.189], [9.231, 4.027, 20.584], [3.217, 3.316, 14.722], [5.688, 2.652, 17.458], [6.655, 3.684, 15.75], [0.576, 5.065, 16.344], [5.419, 9.86, 15.656], [8.208, -0.118, 17.633], [4.644, 5.338, 15.33], [10.401, 7.956, 20.869], [1.972, 0.436, 17.541], [2.523, 7.333, 10.944], [3.142, 6.291, 19.71], [4.454, -0.029, 18.13], [4.814, 3.284, 13.365], [9.929, 1.256, 16.024], [0.652, 1.648, 17.328], [8.459, 2.571, 15.153]]}, "run_times": ["melt and quench of 2 cells with the learned potential PET-MAD, 64 runs (183 atoms): 2,363 to 5,221 s each on 4 vCPUs (AMD EPYC, Intel Xeon).", "r²SCAN relaxation in VASP, 128 runs (183 atoms): 1,918 to 6,652 s each on 16 vCPUs (AMD EPYC, Intel Xeon).", "HSE06 single point in VASP, 4 runs (183 atoms): 1,917 to 3,871 s each on 16 vCPUs (AMD EPYC)."]}